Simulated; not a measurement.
{"stack_from_the_bottom_up": "CoSi(001) | about 3 O atoms per nm² | CoSi(001)", "subject": "The electrical resistance and the adhesion of a join that holds foreign atoms, such as an etch, a precursor or the air leaves, as at the floor of a via in a chip's wiring.", "series": ["Conductors on both sides of about 3 O atoms per nm² (what changes is the conductor)", "O between two crystals of CoSi(001) (what changes is its amount)"], "method": {"structure": "Plane-wave PAW r²SCAN in our DFT code, at 0 K, with a smooth cutoff centred on 540 eV and no spin–orbit coupling. The slab has 160 atoms and 77 Å², with vacuum beyond it and a dipole correction. Its crystals share one plane lattice, at which each bulk was relaxed along the normal. Each lead's outer planes keep that bulk's spacing, and the upper ones move as one block. The rest was relaxed with 12 k-points in the plane and 0.2 eV of Gaussian smearing, with spin. The candidate forms were ranked without spin, and only the lowest few were tried with it.", "search": "The learned potentials PET-MAD-XS and PET-MAD proposed forms, in 1,350 relaxations and short anneals. Those varied each crystal's translation and twin, the foreign atoms' places, those of a compound's unlike atoms, and the number of each lead's atoms at its face (by whole formula units), which come from or go to its bulk. 2 of 4 independent searches ended within 0.01 J/m² of PET-MAD's lowest. r²SCAN relaxed 13 forms, and the lowest that kept both leads' crystals whole is given, whose start PET-MAD had put 0.12 J/m² over its own. The faces, their orientation and the repeat were chosen, and the foreign atoms were kept at the join and from forming a gas's molecules, so their loss wasn't tried.", "resistance": "Landauer transmission at zero bias between two semi-infinite perfect crystals, from plane-wave PAW DFT in our DFT code, in r²SCAN, PBEsol and LDA, all on one structure. The junction's potential comes from a slab of 336 atoms, with about 15 Å or more of each crystal, k-points that span 38 Å or more, Fermi–Dirac occupations at 300 K and no search for lower electronic states. Each crystal's potential comes from a bulk run of its own. The plane waves fade out smoothly around 540 eV in r²SCAN, 510 eV in PBEsol and 540 eV in LDA. The conductance per area, G, is averaged over the electrons' energies at 300 K, with the atoms at rest, and is summed over 74 inequivalent k-points in r²SCAN, on a fixed mesh of 12×12. With G₁ and G₂ the perfect crystals' ballistic conductances, the specific resistance is 1/G − (1/G₁ + 1/G₂)/2, a formula that takes the arriving electrons' directions to be randomised. G is both spins' sum, as if they mixed freely in the crystals. 1 fΩ m² is 10⁻¹⁵ Ω m².", "adhesion": "The work of separation is the least that was found for a cut at the join, with the foreign atoms free to take any place on either face, so a fast crack may need more. The leads' atoms only relax after each such move, though that can rebuild a face. None comes from or goes to the bulk on parting, so the faces keep any vacancies of the join. The potentials relaxed 691 partings, and r²SCAN their best 6. Those came from two independent searches, whose works differed by 0.07 J/m² (2.4%). They tried other places for the foreign atoms only in cuts that ran among them or within about a plane of the nearest, though then from any depth, and only relaxed the other cuts. Each half keeps the stack's plane lattice, and was shaken and relaxed by r²SCAN, with no other search for reconstructions. The energies are single points with 24 k-points and 0.15 eV of smearing, extrapolated to none, each with a search for lower electronic states, which tries other magnetic orders in r²SCAN only. PBEsol and RPBE use r²SCAN's structures, scaled evenly to their own mean volume of the two leads."}, "checks_and_errors": {"resistance": "This method missed its lab check. On sharp joins of 27 pairs of elemental metals, the main method differed from the resistances measured in cold, mostly sputtered multilayers by a factor of 1.8 on average, with 16 too high, and several off by over threefold. A magnet counted by a quarter of the sum of its two spins' resistances. Without the 4 pairs that mix most in those samples the mean factor was 1.6. Where two pairs' measurements differ by over 75%, it ordered them rightly 83% of the time. Through a layer of h-BN it was many orders of magnitude under the one measurement, whose transferred sheet may not have been in clean contact. We found no usable measurement for a conducting liner, a residue or a compound's join. As a second code, SIESTA with TBtrans repeated 88 of our smaller junctions in PBEsol, on the same structures and by the same formula. Of those, 53 had a liner or residue, and 81 were drawn at random. It gave no result on 2 more. It hadn't finished 2 more. Our DFT code's whole resistance differed from SIESTA's by a median 1.9%, and by at most 17%.", "adhesion": "Works of adhesion missed our lab check, on 12 similar pairs, nearly all with Cu. Clean cells at 0 K differed from the measurements, most of which were made hot, by 99% of their size on average (10 too high).", "our_tests_of_these_stacks": "In 12 stacks, longer leads with refined k-points moved the resistance by under 4%, but by 9% through graphene. In eight, denser k-points moved the work by under 1%. The structure is far less sure. Nearly tied forms have differed twofold in resistance. In ten such joins a repeat of 1.6 to 2 times the area, with nearly the same amount, changed the resistance by a median 11% and by up to 33%. It changed the work by a median 11% and by up to 43%, except that the weakest join's doubled. Those changes include any misses of the searches. In 12 drawn at random, a search of twice the effort from another seed ended over 0.01 J/m² lower twice and higher twice, by up to 0.09 J/m² (about 4% of a typical work). ", "limits": "A join with foreign atoms is in the lowest form that was found with the conductors' faces free to rearrange, and not as a process would leave it. Leads of one conductor are aligned or twinned, so their clean join has no ordinary grain boundary and little or no resistance, whereas two conductors' has its own. The repeat is too small for wide islands. Semilocal functionals can make an oxide or a halide conduct too well."}, "layers_in_r²SCAN": {"lower CoSi": {"crystal": "B20", "surface_cells": 4, "principal_strains_in_the_plane_percent": [0.0, 0.0], "strain_along_the_normal_percent": 0.0}, "O": {"atoms": {"O": 2}, "atoms_per_nm2": 2.6, "range_of_their_heights_A": 1.16}, "upper CoSi": {"crystal": "B20", "surface_cells": 4, "principal_strains_in_the_plane_percent": [0.0, 0.0], "strain_along_the_normal_percent": 0.0, "least_angle_between_its_closest_rows_and_those_of_the_crystal_below_deg": 0}, "the_conductor's_atoms_at_the_join_beyond_two_perfect_faces": -2}, "resistance": {"by_method": {"r²SCAN": {"specific_resistance_fOhm_m2": 32.3, "conductance_per_fOhm_m2": 0.02106, "perfect_crystal's_ballistic_conductance_per_fOhm_m2": 0.0657, "percent_of_channels_reflected": 68.0, "specific_resistance_by_spin_fOhm_m2": {"up": 45.8, "down": 94.9}, "change_in_the_resistance_on_every_other_k_point_percent": -3.4}, "PBEsol": {"specific_resistance_fOhm_m2": 19.8, "conductance_per_fOhm_m2": 0.03012, "perfect_crystal's_ballistic_conductance_per_fOhm_m2": 0.0749, "percent_of_channels_reflected": 59.8, "specific_resistance_by_spin_fOhm_m2": {"up": 38.4, "down": 42.7}, "program's_estimate_of_the_k_sum's_error_in_the_conductance_percent": 0.8}, "LDA": {"specific_resistance_fOhm_m2": 21.3, "conductance_per_fOhm_m2": 0.02934, "perfect_crystal's_ballistic_conductance_per_fOhm_m2": 0.078, "percent_of_channels_reflected": 62.4, "specific_resistance_by_spin_fOhm_m2": {"up": 40.2, "down": 46.1}, "program's_estimate_of_the_k_sum's_error_in_the_conductance_percent": 0.7}}, "range_across_methods_as_percent_of_their_mean": 50.8, "what_it_adds_to_a_via_of_10_by_10_nm_in_r²SCAN_ohm": 323, "spin": "r²SCAN's resistance is with spin, and with moments of up to 1.9 μB at or near the join. Without spin the same structure has 23.9 fΩ m² (26% less), though that slab has about 15 Å of each crystal, k-points that span 57 Å and Fermi–Dirac occupations at 300 K. PBEsol and LDA kept moments too, so the value without spin needn't be the truer one.", "r²SCAN_without_spin": {"specific_resistance_fOhm_m2": 23.9, "conductance_per_fOhm_m2": 0.02556, "perfect_crystal's_ballistic_conductance_per_fOhm_m2": 0.0657, "percent_of_channels_reflected": 61.1, "change_in_the_resistance_on_every_other_k_point_percent": 0.9, "doubts": ["In r²SCAN: the program recommends a higher cutoff, though in four stacks with CoSi one that was 1.6 times as high changed PBEsol's resistance by under 0.3%.", "Some of these results are doubtful; see the notes after them."], "notes_on_the_results": {"doubts": ["In r²SCAN: a crystal's potential in the slab strays from its bulk's by over 0.15 eV somewhere, so the slab may be too short.", "In r²SCAN: a crystal has few channels. "]}}}, "adhesion": {"the weakest cut": {"work_of_separation_J_m2": {"r²SCAN": 2.86, "PBEsol": 3.5, "RPBE": 2.43}, "O_atoms_on_each_half": {"lower": 0, "upper": 2}, "outer_layers_of_each_relaxed_half_ending_at_its_face": {"lower": "4 Co + 4 Si / 4 Co + 4 Si / 4 Co + 4 Si / 4 Co + 4 Si", "upper": "4 Co + 3 Si / 4 Co + 4 Si / 4 Si + 3 Co + 1 O (over 0.6 Å) / 1 O"}, "work_functions_of_the_parted_faces_in_r²SCAN_eV": {"lower half": 4.64, "upper half": 4.87}}}, "other_low_forms": [{"r²SCAN_energy_over_the_given_form_J_m2": 0.022, "r²SCAN_specific_resistance_fOhm_m2": 32.0, "doubts": ["In r²SCAN: the program recommends a higher cutoff, though in four stacks with CoSi one that was 1.6 times as high changed PBEsol's resistance by under 0.3%.", "Some of these results are doubtful; see the notes after them."], "notes_on_the_results": {"doubts": ["In r²SCAN: a crystal's potential in the slab strays from its bulk's by over 0.15 eV somewhere, so the slab may be too short.", "In r²SCAN: a crystal has few channels. "]}}, {"r²SCAN_energy_over_the_given_form_J_m2": 0.024, "r²SCAN_specific_resistance_fOhm_m2": 33.6, "doubts": ["In r²SCAN: the program recommends a higher cutoff, though in four stacks with CoSi one that was 1.6 times as high changed PBEsol's resistance by under 0.3%.", "Some of these results are doubtful; see the notes after them."], "notes_on_the_results": {"doubts": ["In r²SCAN: a crystal's potential in the slab strays from its bulk's by over 0.15 eV somewhere, so the slab may be too short.", "In r²SCAN: a crystal has few channels. "]}}], "with_copper_for_comparison": {"Cu(111) | about 3 O atoms per nm² | Cu(111)": {"specific_resistance_fOhm_m2": {"r²SCAN": 0.345, "PBEsol": 0.337, "LAK": 0.352}, "work_of_separation_J_m2": {"r²SCAN": 2.54, "PBEsol": 2.65, "RPBE": 1.66}}}, "bonds_and_charges_in_r²SCAN": {"O": {"its_atoms": {"O": {"atoms": 2, "mean_bader_charge_e": -1.65, "mean_hirshfeld_moment_muB": 0.03}}, "their_neighbours": {"O-O": {"shortest_A": 2.33}, "O-Si": {"shortest_A": 1.69, "within_2.12_A": {"for_each_atom": 2.0, "mean_A": 1.72}}, "O-Co": {"shortest_A": 1.97, "within_2.35_A": {"for_each_atom": 1.5, "mean_A": 2.07}}}, "the_leads'_atoms_within_its_range_of_heights": {"Co": {"atoms": 2, "mean_bader_charge_e": -0.56, "mean_hirshfeld_moment_muB": 0.02}, "Si": {"atoms": 1, "mean_bader_charge_e": 1.17, "mean_hirshfeld_moment_muB": 0.0}}, "the_leads'_atoms_that_it_touches_beyond_that_range": {"Co": {"atoms": 2, "mean_bader_charge_e": 0.06, "mean_hirshfeld_moment_muB": 1.28}, "Si": {"atoms": 3, "mean_bader_charge_e": 1.11, "mean_hirshfeld_moment_muB": 0.0}}}, "the leads' deeper relaxed planes": {"lower CoSi": {"Co": {"atoms": 16, "mean_bader_charge_e": -0.51, "mean_hirshfeld_moment_muB": 0.04}, "Si": {"atoms": 16, "mean_bader_charge_e": 0.51, "mean_hirshfeld_moment_muB": -0.01}}, "upper CoSi": {"Co": {"atoms": 16, "mean_bader_charge_e": -0.52, "mean_hirshfeld_moment_muB": 0.0}, "Si": {"atoms": 16, "mean_bader_charge_e": 0.51, "mean_hirshfeld_moment_muB": 0.0}}}, "net_bader_charge_e_per_nm2": {"O": -4.3}}, "notes": ["From the bottom up, the repeat's layers of atoms around the O are 4 Co + 4 Si / 4 Co + 4 Si / 4 Co + 3 Si / 4 Co + 4 Si + 1 O / 4 Si + 3 Co + 1 O / 4 Co + 4 Si / 4 Co + 4 Si / 4 Co + 4 Si, with 0.9, 1.3, 0.9, 1.3, 0.9, 1.3 and 0.9 Å between their mean heights. The plane there that the fewest bonds between the leads' atoms cross has 85% as many as in the lower crystal, counting a bond as fading from 2.36 to 2.64 Å.", "On parting, 3 Si + 1 Co of the leads moved by over 1 Å (up to 2.7), and the work includes whatever that rebuilding gains.", "In r²SCAN, PBEsol and LDA: a crystal's potential in the slab strays from its bulk's by over 0.15 eV somewhere, so the slab may be too short.", "In r²SCAN, PBEsol and LDA: a crystal has few channels. ", "In r²SCAN, PBEsol and LDA: the program recommends a higher cutoff, though in four stacks with CoSi one that was 1.6 times as high changed PBEsol's resistance by under 0.3%.", "In PBEsol and LDA: some or all of the moments that the run started with faded.", "The largest moment between the leads is 1.9 μB in r²SCAN, 1.4 μB in PBEsol and 1.2 μB in LDA.", "r²SCAN found moments of up to 1.8 μB in the stack, 1.1 μB in the lower half and 1.3 μB in the upper half, counting the slab's far faces.", "PBEsol found moments of up to 1.4 μB in the stack and 0.7 μB in the upper half, counting the slab's far faces.", "RPBE found moments of up to 1.6 μB in the stack, 0.6 μB in the lower half and 1.0 μB in the upper half, counting the slab's far faces."], "structure": {"about": "The relaxed slab. Its first 32 atoms and its next 32 are perfect crystal, which the lower and the upper lead continue.", "cell_A": [[8.7648, 0.0, 0.0], [0.0, 8.7648, 0.0], [0.0, 0.0, 34.0]], "atoms_A": [["Co", 3.106, 2.191, 9.606], ["Co", 3.106, 6.574, 9.606], ["Co", 7.488, 2.191, 9.606], ["Co", 7.488, 6.574, 9.606], ["Si", 2.238, 0.047, 9.559], ["Si", 2.238, 4.429, 9.559], ["Si", 6.621, 0.047, 9.559], ["Si", 6.621, 4.429, 9.559], ["Si", 0.868, 2.238, 8.738], ["Si", 0.868, 6.621, 8.738], ["Si", 5.25, 2.238, 8.738], ["Si", 5.25, 6.621, 8.738], ["Co", 0.0, 0.0, 8.691], ["Co", 0.0, 4.382, 8.691], ["Co", 4.382, 0.0, 8.691], ["Co", 4.382, 4.382, 8.691], ["Co", 2.191, 0.915, 7.415], ["Co", 2.191, 5.297, 7.415], ["Co", 6.574, 0.915, 7.415], ["Co", 6.574, 5.297, 7.415], ["Si", 3.059, 3.059, 7.368], ["Si", 3.059, 7.441, 7.368], ["Si", 7.441, 3.059, 7.368], ["Si", 7.441, 7.441, 7.368], ["Si", 0.047, 0.868, 6.547], ["Si", 0.047, 5.25, 6.547], ["Si", 4.429, 0.868, 6.547], ["Si", 4.429, 5.25, 6.547], ["Co", 0.915, 3.106, 6.5], ["Co", 0.915, 7.488, 6.5], ["Co", 5.297, 3.106, 6.5], ["Co", 5.297, 7.488, 6.5], ["Co", 5.234, 7.563, 24.101], ["Co", 5.234, 3.18, 24.101], ["Co", 0.851, 7.563, 24.101], ["Co", 0.851, 3.18, 24.101], ["Si", 4.366, 5.324, 24.148], ["Si", 4.366, 0.942, 24.148], ["Si", 8.749, 5.324, 24.148], ["Si", 8.749, 0.942, 24.148], ["Si", 7.378, 7.516, 24.969], ["Si", 7.378, 3.133, 24.969], ["Si", 2.996, 7.516, 24.969], ["Si", 2.996, 3.133, 24.969], ["Co", 6.51, 5.371, 25.016], ["Co", 6.51, 0.989, 25.016], ["Co", 2.128, 5.371, 25.016], ["Co", 2.128, 0.989, 25.016], ["Co", 4.319, 4.457, 26.292], ["Co", 4.319, 0.074, 26.292], ["Co", 8.702, 4.457, 26.292], ["Co", 8.702, 0.074, 26.292], ["Si", 5.187, 6.695, 26.34], ["Si", 5.187, 2.313, 26.34], ["Si", 0.804, 6.695, 26.34], ["Si", 0.804, 2.313, 26.34], ["Si", 6.557, 4.504, 27.16], ["Si", 6.557, 0.122, 27.16], ["Si", 2.175, 4.504, 27.16], ["Si", 2.175, 0.122, 27.16], ["Co", 7.425, 6.648, 27.207], ["Co", 7.425, 2.266, 27.207], ["Co", 3.043, 6.648, 27.207], ["Co", 3.043, 2.266, 27.207], ["Co", 2.19, 0.971, 16.217], ["Co", 2.121, 5.314, 16.26], ["Co", 6.567, 0.951, 16.198], ["Co", 6.791, 5.391, 16.08], ["Si", 2.966, 3.14, 16.281], ["Si", 3.126, 7.352, 16.168], ["Si", 7.485, 3.117, 16.073], ["Si", 0.059, 0.895, 15.327], ["Si", 0.115, 5.272, 15.282], ["Si", 4.415, 0.844, 15.306], ["Si", 5.269, 6.787, 17.546], ["Co", 0.934, 3.12, 15.253], ["Co", 0.946, 7.524, 15.295], ["Co", 5.346, 7.535, 15.308], ["Co", 3.112, 2.147, 13.964], ["Co", 3.104, 6.592, 14.003], ["Co", 7.481, 2.22, 14.007], ["Co", 7.52, 6.613, 14.009], ["Si", 2.241, 0.044, 13.952], ["Si", 2.393, 4.425, 14.034], ["Si", 6.623, 0.087, 13.962], ["Si", 6.537, 4.395, 14.013], ["Si", 0.883, 2.251, 13.122], ["Si", 0.892, 6.627, 13.143], ["Si", 5.284, 2.272, 13.186], ["Si", 5.247, 6.553, 13.236], ["Co", 0.002, 0.007, 13.084], ["Co", 0.001, 4.377, 13.09], ["Co", 4.397, 8.745, 13.084], ["Co", 4.404, 4.327, 12.986], ["Co", 2.186, 0.9, 11.794], ["Co", 2.194, 5.294, 11.823], ["Co", 6.573, 0.93, 11.803], ["Co", 6.568, 5.315, 11.816], ["Si", 3.045, 3.043, 11.758], ["Si", 3.067, 7.432, 11.774], ["Si", 7.437, 3.079, 11.766], ["Si", 7.432, 7.45, 11.773], ["Si", 0.043, 0.87, 10.946], ["Si", 0.049, 5.258, 10.962], ["Si", 4.435, 0.869, 10.954], ["Si", 4.439, 5.258, 10.928], ["Co", 0.909, 3.113, 10.886], ["Co", 0.917, 7.491, 10.893], ["Co", 5.311, 3.105, 10.869], ["Co", 5.305, 7.486, 10.893], ["Co", 4.343, 0.09, 17.476], ["Co", 8.725, 4.434, 17.515], ["Co", 8.744, 0.088, 17.51], ["Si", 7.484, 7.538, 16.154], ["Si", 5.144, 2.283, 17.57], ["Si", 0.86, 6.685, 17.548], ["Si", 0.807, 2.289, 17.539], ["Si", 6.61, 4.534, 18.421], ["Si", 6.595, 0.129, 18.366], ["Si", 2.266, 4.454, 18.347], ["Co", 7.508, 6.679, 18.413], ["Co", 7.355, 2.329, 18.336], ["Co", 3.057, 6.635, 18.463], ["Co", 3.027, 2.239, 18.474], ["Co", 5.241, 7.564, 19.686], ["Co", 5.223, 3.181, 19.722], ["Co", 0.865, 7.579, 19.705], ["Co", 0.838, 3.171, 19.687], ["Si", 4.333, 5.322, 19.829], ["Si", 4.366, 0.935, 19.77], ["Si", 0.017, 5.325, 19.739], ["Si", 8.74, 0.963, 19.726], ["Si", 7.386, 7.517, 20.563], ["Si", 7.379, 3.124, 20.57], ["Si", 2.99, 7.528, 20.581], ["Si", 2.995, 3.139, 20.573], ["Co", 6.508, 5.366, 20.598], ["Co", 6.521, 0.994, 20.604], ["Co", 2.124, 5.369, 20.636], ["Co", 2.114, 0.99, 20.63], ["Co", 4.322, 4.447, 21.933], ["Co", 4.326, 0.066, 21.91], ["Co", 8.696, 4.458, 21.893], ["Co", 8.698, 0.076, 21.889], ["Si", 5.191, 6.692, 21.944], ["Si", 5.186, 2.299, 21.952], ["Si", 0.802, 6.698, 21.944], ["Si", 0.799, 2.317, 21.939], ["Si", 6.561, 4.501, 22.76], ["Si", 6.561, 0.119, 22.757], ["Si", 2.17, 4.502, 22.767], ["Si", 2.174, 0.122, 22.763], ["Co", 7.42, 6.647, 22.808], ["Co", 7.423, 2.263, 22.816], ["Co", 3.04, 6.649, 22.816], ["Co", 3.039, 2.265, 22.817], ["O", 5.324, 5.094, 17.362], ["O", 4.653, 3.19, 16.2], ["Co", 4.526, 5.088, 15.365], ["Si", 2.196, 0.098, 18.359]]}, "run_times": ["r²SCAN relaxation of a bulk crystal, in our DFT code (8 atoms): 12 s on 16 vCPUs (AMD EPYC).", "r²SCAN relaxation of the bulk crystals on their common plane lattice, in our DFT code (8 atoms): 23 s on 16 vCPUs (AMD EPYC).", "search for the stack's forms with the learned potentials PET-MAD-XS and PET-MAD, 4 runs (160 atoms): 2,754 to 6,670 s each on 16 vCPUs (AMD EPYC).", "r²SCAN relaxation of the stack, in our DFT code, 16 runs (156 to 162 atoms): 16 to 67 s each on one H200.", "r²SCAN single point of a strained bulk crystal, in our DFT code (8 atoms): 44 s on 16 vCPUs (AMD EPYC).", "r²SCAN single point, in our DFT code, 10 runs (80 to 160 atoms): 62 to 614 s each on one H200.", "search for the weakest cut with the learned potentials PET-MAD-XS and PET-MAD, 2 runs (160 atoms): 370 to 483 s each on 16 vCPUs (AMD EPYC, Intel Xeon).", "r²SCAN relaxation of one of the parted halves, in our DFT code, 14 runs (79 to 81 atoms): 10 to 22 s each on one H200.", "PBEsol relaxation of a bulk crystal, in our DFT code (8 atoms): 11 s on 16 vCPUs (AMD EPYC).", "PBEsol single point, in our DFT code, 3 runs (80 to 160 atoms): 20 to 53 s each on one H200.", "RPBE relaxation of a bulk crystal, in our DFT code (8 atoms): 15 s on 16 vCPUs (AMD EPYC).", "RPBE single point, in our DFT code, 3 runs (80 to 160 atoms): 18 to 38 s each on one H200.", "r²SCAN transmission in our DFT code, 4 runs (336 atoms): 342 to 645 s each on one H100.", "PBEsol transmission in our DFT code, 2 runs (336 atoms): 413 to 1,766 s each on one H100.", "LDA transmission in our DFT code, 2 runs (336 atoms): 447 to 2,039 s each on one H100."]}